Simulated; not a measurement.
{"what": "Modifying a surface, as before an etch: added HCl, on hydroxylated bixbyite In₂O₃(111), with 3.4 bridging OH per nm²", "coverage": "2 HCl molecules in the cell, which is 1.1 per nm², or 2 for each (1×1) cell of the unreconstructed face", "series": "The coverage changes, through 1, 2, 4, 6 and 8 in the cell.", "method": "Plane-wave PAW DFT in our DFT code, with a smooth cutoff centred on 570 eV, a Γ-centred 2×2 mesh, a dipole correction, and Gaussian smearing of 0.02 eV, extrapolated to zero. Slabs and gases were relaxed in r²SCAN+rVV10. RPBE, rev-vdW-DF2 and HSE06 are single points on the r²SCAN+rVV10 structures and lattice, and of those only rev-vdW-DF2 has dispersion. The cell keeps the untreated lattice, so a modified layer can be strained. Energies have no zero-point, thermal or spin–orbit terms, and none is a barrier. Each slab's energy had a search for lower electronic states, spin-polarised ones included (a lighter one in HSE06). Each gas is the lowest of a few shapes, in each functional's own lowest spin, which needn't be the measured ground state.", "starting_surface": "In₄₈H₁₂O₇₈, over 177.7 Å². The slab was cut from the bulk crystal, with 3 trilayers, of which the lowest is held. Water was split on it, at places that were sought with the learned potential PET-MAD and ranked in r²SCAN+rVV10. Its back has the same ending, which is held too.", "search": "Basin hopping with short anneals, on the learned potentials PET-MAD-XS and PET-MAD-S (1.6), which have no spin, tried 5,851 structures, with the added atoms on the surface, in its bonds and beneath it. From the lowest, 200 more were tried on another learned potential. The lowest structures with other added elements were also tried here, first on a learned potential. The surface's own atoms could move, but none was added or lost. A structure didn't count if a molecule had come off (but for a hydride that hydrogen bonds hold), if two like added atoms had bonded, if one lay among the held atoms, or if it stood over 6 Å above the starting top. DFT calculated 20 of them and relaxed 16, with PET-MAD-S choosing the optimiser's steps. The lowest in this cell needn't be the real surface's form, nor one that it can reach.", "known_errors": "This surface's values haven't been checked against measurements. On elemental metals, r²SCAN+rVV10 overbound 14 measured adatoms by a mean 12% of their bonds (0.41 eV), and RPBE erred by 5%. Against nine measured enthalpies of reactions among main-group gases, the bare electronic energies were off by a mean 2% (0.16 eV) in r²SCAN+rVV10, 8% in RPBE, 5% in rev-vdW-DF2 and 2% in HSE06. Against four of tungsten's fluorides, which also lack spin–orbit coupling, r²SCAN+rVV10 overbound by a mean 7% (0.9 eV). Removal energies haven't been checked against measurements, and aren't etch rates. They can jump by several eV between coverages, with how well the hole heals. Of about 1,600 whose remaining atoms another calculation also reached, a fifth were over 10% lower with the rest in its lowest known form. RPBE's removal energies can be far below the others'. In one test each on Si, TiN and HfO₂, relaxing the slabs in RPBE at its own volume raised them by 1, 5 and 19% (up to 0.65 eV), which closed under a fifth of that difference. A second search, twice as hard and from another seed, ended over 0.05 eV a cell above or below the first in 3 of 78 plain overlayers, and in 33 of 76 rebuilt layers. Those 33 differed by a median 3% of the mean reaction energy (0.04 eV), and four by over 10%. On the same structures and one k-point, VASP differed from our DFT code by a mean 0.7% in both 173 reaction energies (0.01 eV) and 100 removal energies (0.03 eV). Lower structures can still have been missed. A rebuilt layer's shift of levels depends on the structure that its search ended in, which all the methods share. In 76 such layers a second search moved it by a mean 22% (0.24 eV) in r²SCAN+rVV10, and by up to 2 eV, with a change of sign. It moved 78 plain overlayers' shifts by a mean 4%, and seven of those by 0.05 to 0.5 eV.", "lowest_structure_in_r²SCAN+rVV10": "Back bonds broken in the cell: 2 (2 of them to the starting surface's bridging OH, NHₓ or F). Added atoms that lie beneath a neighbour, other than H on N, O or a halogen: 0. Still whole: 0 of the 2 HCl. New bonds among the surface's own atoms: 1 In–O. Formed, and still on the surface: 1 H₂O (1 bonded to an atom of the surface).", "reaction_energies_eV (negative is downhill)": [{"reaction": "HCl(g) → HCl(surface, split or whole)", "mean_from_the_starting_surface": {"r²SCAN+rVV10": -2.16, "RPBE": -1.33, "rev-vdW-DF2": -1.87, "HSE06": -1.88}, "methods_on_its_sign": "they agree", "mean_from_1_to_2_in_the_cell": {"r²SCAN+rVV10": -2.15, "RPBE": -1.28, "rev-vdW-DF2": -1.83, "HSE06": -1.88}}], "taking_off_an_atom": {"about": "The energy to take one atom of the surface into the gas, alone or with ligands from within 5 Å. PET-MAD-S ranked up to 12 unlike atoms that have enough within that reach, mostly with only their own and the nearest others, and DFT relaxed what the easiest of those left behind. That had no further search, so each value is an upper bound on its reaction's energy in this cell. A lone atom was taken from a modified site. Bonds and moves are net changes, since a like atom can drop into the hole. Only these products were tried.", "from_this_surface": [{"leaves_as": "H₂O(g)", "its_unpaired_electrons_in_r²SCAN+rVV10": 0, "energy_eV": {"r²SCAN+rVV10": 1.27, "RPBE": 0.59, "rev-vdW-DF2": 1.09, "HSE06": 0.98}, "methods_on_the_sign": "they agree", "bonds_cut": {"In–O": 1}, "its_ligands": "It had 2 of its 2 ligands already.", "atoms_tried": 12, "largest_move_of_the_rest_Å": 0.68}]}, "the_modified_layer": {"about": "All in r²SCAN+rVV10, as means over each group. For the surface's own atoms, two numbers are the values before and after the modification. Bonds are judged by distance. A back bond joins two of the starting surface's atoms, other than H and terminal groups, and counts as broken once it's 25% longer or another atom has gone into it. ICOHP (more negative for a stronger covalent bond, and not a bond energy) and the bond order ICOBI come from our DFT code's own, still provisional projection, and compare only between bonds of the same elements. Bader's charges are left out where their basins are in doubt. Löwdin's depend on the projection, and show only trends.", "added_atoms": [{"atoms": "1 Cl, bonded to 1 In", "height_over_those_Å": 2.48, "Bader_charge_e": -0.7, "Löwdin_charge_e": -0.42, "Cl–In": {"length_Å": 2.528, "ICOHP_eV": -4.11, "ICOBI": 0.54}}, {"atoms": "1 Cl, bonded to 2 In", "height_over_those_Å": 1.83, "Bader_charge_e": -0.68, "Löwdin_charge_e": -0.33, "Cl–In": {"length_Å": 2.687, "range_Å": [2.63, 2.74], "ICOHP_eV": -2.85, "ICOBI": 0.4}}, {"atoms": "2 H, bonded to 1 O", "height_over_those_Å": 0.44, "Bader_charge_e": 0.61, "Löwdin_charge_e": 0.4, "H–O": {"length_Å": 0.986, "ICOHP_eV": -9.02, "ICOBI": 0.75}}], "lowest_and_highest_added_atom_over_the_starting_top_Å": [-0.53, -0.12], "mean_distance_to_the_nearest_like_added_atom_Å": {"Cl": 5.57, "H": 5.27}, "the_surface's_atoms": [{"atoms": "3 In, bonded to 1 Cl of the added atoms", "rise_Å": 0.0, "Bader_charge_e": [1.94, 1.93], "change_of_Löwdin_charge_e": -0.07, "back_bonds_an_atom": {"before": 5.7, "kept": 5.0, "broken": 0.7}, "kept_back_bonds": {"to": "O", "length_Å": [2.188, 2.192], "ICOHP_eV": [-3.52, -3.45], "ICOBI": [0.433, 0.415]}}, {"atoms": "2 O, bonded to 1 H of the added atoms", "rise_Å": 0.34, "Bader_charge_e": [-1.25, -1.24], "change_of_Löwdin_charge_e": 0.1, "back_bonds_an_atom": {"before": 2.5, "kept": 1.5, "broken": 1.0, "new": {"In": 0.5}}, "kept_back_bonds": {"to": "In", "length_Å": [2.141, 2.333], "ICOHP_eV": [-4.17, -2.54], "ICOBI": [0.538, 0.315]}}], "broken_back_bonds_in_the_cell": 2}, "levels_eV": {"about": "The edges are the highest filled and lowest empty levels on the mesh, from the vacuum over the top face. The whole slab's are often states of its untreated back, so the upper half's take only levels with a third or more of their weight above about the starting slab's middle, and can jump by 1 eV or more as a level crosses that share. They are a thin slab's, which may be surface states, and aren't the bulk's ionisation energy or electron affinity.", "edges": {"r²SCAN+rVV10": {"before": {"whole_slab": [-5.77, -4.0], "upper_half": [-5.77, -4.0]}, "after": {"whole_slab": [-6.49, -4.64], "upper_half": [-6.53, -4.64]}}, "HSE06": {"before": {"whole_slab": [-6.43, -3.7], "upper_half": [-6.43, -3.7]}, "after": {"whole_slab": [-7.17, -4.36], "upper_half": [-7.22, -4.36]}}}, "rise_of_the_vacuum_level_over_the_held_atoms'_potential": {"r²SCAN+rVV10": 0.7, "RPBE": 0.68, "rev-vdW-DF2": 0.66, "HSE06": 0.73}}, "other_structures": {"others_that_r²SCAN+rVV10_relaxed_to_within_0.01_to_0.2_eV_a_cell": 7, "some_with_other_sites_or_bonds (which needn't be the next lowest)": [{"r²SCAN+rVV10_energy_above_this_one_eV_a_cell": 0.35, "added_atoms": "2 Cl bonded to 1 In; 2 H bonded to 1 O. Broken bonds of the surface's own: 0."}]}, "structure": {"about": "Relaxed in r²SCAN+rVV10, in Cartesian Å, and without its 89 deepest atoms.", "cell": [[14.324, 0.0, 0.0], [-7.162, 12.405, 0.0], [0.0, 0.0, 30.0]], "added": ["Cl 1.49 8.96 12.52", "H 1.05 5.56 12.20", "Cl -4.02 8.20 12.18", "H 10.96 2.68 12.11"], "others": ["H 2.85 4.44 12.57", "H 0.51 7.01 12.45", "H -0.13 1.97 12.36", "H -5.45 11.42 12.36", "H 1.78 11.33 12.35", "O 0.21 6.11 12.21", "O 2.33 4.68 11.79", "H 3.84 8.11 11.79", "O 1.85 12.08 11.74", "O -0.02 1.98 11.40", "O -5.52 11.40 11.39", "O 5.41 11.43 11.25", "O 10.85 2.34 11.21", "O 3.64 1.81 11.04", "O 6.88 8.30 10.97", "O 8.91 5.00 10.88", "O 7.00 2.07 10.86", "O 5.45 5.18 10.86", "O 3.94 8.02 10.83", "O -1.82 11.61 10.77", "O -2.09 4.96 10.68", "In 3.67 12.39 10.54", "In 7.26 6.29 10.45", "In 8.70 9.33 10.43", "In 1.87 2.85 10.43", "In 5.20 3.10 10.42", "In 8.85 2.94 10.41", "In 0.15 12.38 10.35", "In 10.64 6.25 10.28", "In 7.05 12.38 10.28", "In 3.51 5.92 10.23", "In -3.72 12.30 10.13", "In 5.41 9.57 10.12", "In -0.35 6.06 10.05", "In 1.97 9.03 10.04", "In -1.63 3.05 10.02", "In -1.80 9.67 9.98", "O -1.88 7.60 9.81", "O 1.60 6.92 9.75", "O 0.30 10.24 9.71", "O 9.06 7.47 9.53", "O 9.25 0.92 9.52", "O 3.46 10.50 9.51", "O 0.30 3.98 9.51", "O -3.90 10.18 9.47", "O 3.30 3.98 9.40", "O 1.57 0.94 9.33", "O 12.55 1.03 9.32", "O 7.24 10.51 9.25"]}, "run_times": ["r²SCAN+rVV10 relaxation of the starting surface in our DFT code, with other functionals' single points (138 atoms): 1,488 s on 16 vCPUs (Intel Xeon).", "r²SCAN+rVV10 relaxations of a gas in our DFT code, with other functionals' single points, 2 runs (2 to 3 atoms): 291 to 800 s each on 8 vCPUs (AMD EPYC).", "relaxations with the treatment undone, on the learned potential PET-MAD-S (1.6): 70 s on 16 vCPUs (Intel Xeon).", "HSE06 single points in our DFT code, from r²SCAN+rVV10's states, 2 runs (138 to 142 atoms): 56 to 89 s each on one H200.", "basin hopping on the learned potentials PET-MAD-XS and PET-MAD-S (1.6), 2 runs (142 atoms): 1,712 to 4,272 s each on 16 vCPUs (AMD EPYC, Intel Xeon).", "random changes to structures, with no calculation: 10 s on 4 vCPUs (AMD EPYC).", "relaxations with a learned potential, and not DFT, 2 runs (142 atoms): 2 to 15 s each on one shared H100.", "r²SCAN+rVV10 relaxations of a coverage's candidates in our DFT code, with other functionals' single points (142 atoms): 6,970 s on 16 vCPUs (Intel Xeon).", "r²SCAN+rVV10 relaxations of the surfaces that products leave behind, in our DFT code, with other functionals' single points (139 atoms): 2,093 s on 16 vCPUs (Intel Xeon)."]}